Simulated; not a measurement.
{"formula": "Cs2LiVF6", "space_group": "C2/m", "property": "band gap", "method": {"name": "HSE06, without phonons or spin–orbit coupling", "program": "dft", "known_error": "In our tests on 44 magnetic insulators of 3d metals, HSE06 missed the measured gap, mostly an edge of absorption, by 0.7 eV on average, and was usually too wide."}, "notes": ["HSE06's band edges were sought on its k-mesh, at points where the ground state's bands lie at or near their edges, and where its own levels pointed to a narrower gap. So a place that symmetry doesn't fix is usually taken from those bands, and is only rough.", "Excitations within a partly filled d shell can absorb light far below this gap.", "Coordinates of k are in the reciprocal axes of the conventional cell.", "The remaining notes are on the crystal's structure and ground state.", "r²SCAN+U can choose the wrong magnetic order, or give one to a crystal that really has none.", "With a U, an order of the d orbitals can distort a crystal far more than it really does."], "caution": "The crystal's structure or ground state is in some doubt; see the notes after the results.", "structure": {"cell": {"a": 10.875, "b": 6.216, "c": 5.099, "beta": 90.23}, "sites": [["Cs", "4i", 0.333, 0, 0.2241], ["Li", "2a", 0, 0, 0], ["V", "2c", 0, 0, 0.5], ["F", "4i", 0.1399, 0, 0.745], ["F", "8j", 0.0704, 0.2118, 0.2672]], "relaxed_in": "r²SCAN+U (U = 1 eV on V)", "starting_structure": "a calculated one, made by putting other elements into a structure from the Materials Project or the Crystallography Open Database and relaxing it with the learned potential PET-OMat"}, "values": {"band_gap_eV": 3.62, "gap_type": "direct", "valence_top_at": "near k = (1, 0.33, −0.5)", "conduction_bottom_at": "near k = (1, 0.33, −0.5)", "least_direct_gap_eV": 3.62, "sizes_of_the_largest_moments_within_atomic_spheres_μB": {"V": 1.53}}, "ground_state": {"method": "r²SCAN+U", "program": "dft", "energy_above_hull_meV_per_atom": 14, "band_gap_eV": 1.81, "magnetic_order": "ferromagnetic", "kind_of_order_is_decided_in_this_method": false}, "notes_on_the_results": {"notes": ["Both edges belong to the majority spin.", "The valence bands are as high at the zone-boundary point k = (0.5, 0.5, −0.5), to within 0.01 eV.", "The conduction bands are as low at the zone-boundary point k = (1, 0, −0.5), to within 0.01 eV.", "The remaining notes are on the crystal's structure and ground state.", "The crystal's structure is within 0.1 Å of space group P-3m1.", "The crystal's relaxation began in space group P-3m1 with 10 atoms in the primitive cell, and didn't keep that symmetry.", "The magnetic order is undecided, since the lowest states are too close to rank with confidence.", "The gap depends on the order: in r²SCAN+U and on the same k-points, another state, with opposed spins and no net moment, has a gap that is 0.08 eV wider."]}, "run_times": {"this_property": ["HSE06 single point with band energies (10 atoms, 48 k-points, bands at 3 k-points, spin-polarised): 24 s on 16 vCPUs (AMD EPYC)."]}}